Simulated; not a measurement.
{"formula": "Mg3Ru2", "space_group": "P4_132", "property": "orbital make-up of the electronic states", "method": {"name": "r²SCAN, with Löwdin's projections of the states", "program": "our DFT code", "known_error": "In our tests on 61 crystals, our DFT code and VASP agreed within 0.05 eV on a centre and 1 point on a share nine times in ten, but another choice of orbitals often changes a share by 10 to 60% of itself, and typically moves a centre by 0.1 eV, or by 0.3 for an early metal's d and 0.7 for a metal's p."}, "notes": ["Our DFT code projects the states on free atoms' orbitals, made orthogonal by Löwdin's method, and our own script averages over energy, so counts and shares are approximate.", "A shell's centre is the mean energy of the middle 80% of its filled states, over all its element's atoms, and its marks are the means around their 10% and 90% points. Its count includes its share of the bonds, so a formally empty shell has one too.", "Energies are from the Fermi level, and states are counted down to −12 eV. A shell may have gaps between its marks, so its centre is a mean and needn't be a level. Weight in a distant band can pull a mark far out, and the centre too.", "Densities of states are of both spins, and are converged to about 5%, except beside narrow peaks and in dips. Those at the Fermi level are averaged over about 0.1 eV, so beside a steep edge they take in its tail.", "The rest of the states lies in shells that aren't named, such as most elements' outer s, or in no orbital, as between the atoms. Most metals' empty p shells aren't projected on, so their neighbours' counts and shares take in part of that weight."], "values": {"filled_shells": {"Ru 4d": {"electrons_per_atom": 7.7, "centre_eV": -2.77, "lower_mark_eV": -4.4, "upper_mark_eV": -1.1}}, "states_at_the_fermi_level_per_eV_per_atom": 0.36, "mean_states_per_eV_per_atom_in_ranges_from_the_fermi_level": {"−1.5 to 0 eV": 0.5, "−0.3 to 0 eV": 0.47, "0 to 0.3 eV": 0.26, "0 to 1.5 eV": 0.64}, "shares_at_the_fermi_level_percent": {"Ru 4d": 64, "the rest": 36}, "states_at_the_fermi_level_per_eV_per_atom_of_its_element": {"Ru 4d": 0.58}}, "structure": {"cell": {"a": 6.911}, "sites": [["Mg", "12d", 0.125, 0.2059, 0.4559], ["Ru", "8c", 0.0754, 0.0754, 0.0754]], "relaxed_in": "r²SCAN", "starting_structure": "a measured one from the Crystallography Open Database"}, "ground_state": {"method": "r²SCAN", "program": "our DFT code", "energy_above_hull_meV_per_atom": 0, "magnetic_order": "none"}, "notes_on_the_results": {"notes": ["Within 1.5 eV of the Fermi level the density of states, per eV and atom and averaged over about 0.1 eV, is highest (1.20) at +0.55 eV. It stays above half of that from +0.33 to +1.08 eV. Within 1.5 eV of the Fermi level it is lowest (0.24) at +0.15 eV."]}, "run_times": {"this_property": ["Our DFT code, r²SCAN single point with density of states (20 atoms, 5×5×5 k-mesh, 10×10×10 k-mesh for the density of states): 31 s on 16 vCPUs (AMD EPYC)."]}}